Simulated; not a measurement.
{"formula": "HfZrMoCu", "space_group": "F-43m", "property": "optical response and colour of a metal", "method": {"name": "r²SCAN", "program": "dft", "known_error": "In our tests on 21 metals, its reflectance near 633 nm missed the measured one by 4 percentage points in the median, but by 19 to 28 in copper, TiN and AuAl₂, and in an earlier test by 38 in VN."}, "notes": ["The spectrum is that of independent particles, without local fields or spin–orbit coupling. The free electrons' damping isn't calculated, but taken as 0.1 eV. The transitions between bands are smeared by 0.1 eV, and their lifetimes, which would smooth peaks and dips, are left out.", "A reflectance is a flat surface's at normal incidence, and the colour is that of its mirror reflection in daylight. They and ε are means over polarisations. The film is free-standing and has that mean ε, and the sunlight is AM1.5G. The sphere is far smaller than the wavelength, and a value for a range is a mean over photon energy. The dip is the lowest clear local minimum from 390 to 750 nm, and its place is only rough.", "r²SCAN puts the filled d bands of Cu too high, so any transitions from them begin too low, in a true metal by some tenths of an eV.", "The lowest plasmon is taken as the first energy at which ε₁ rises through zero with an ε₂ under 2, or under 5 if that zero is sharp. The strongest peak of energy loss can lie far higher. Over 8 eV ε₁ often grazes zero, so the plasmon can be many eV wide, and another zero could have counted. Its energy hasn't been tested against measurement."], "values": {"unscreened_plasma_energy_of_free_electrons_eV": 4.65, "lowest_plasmon_eV": 13.32, "interband_onset_eV": null, "reflectance_percent": {"450 nm": 43, "550 nm": 62, "633 nm": 63, "650 nm": 64}, "permittivity_at_633_nm": {"ε1": -7.8, "ε2": 24}, "dip_in_reflectance": {"wavelength_nm": 440, "reflectance_percent": 43}, "interband_ε2": {"0.5 eV": 56, "0.75 eV": 71, "1 eV": 47, "1.25 eV": 45, "1.5 eV": 35, "2 eV": 23, "3 eV": 14, "5 eV": 7.5}, "plasmonic_quality_−ε1/ε2_at_633_nm": 0.33, "colour_CIELAB": {"L*": 82, "a*": -2, "b*": 15, "C*": 15}, "sunlight_absorbed_by_an_opaque_piece_percent": 37, "daylight_through_a_10_nm_film_percent": 23, "absorption_of_a_small_sphere_in_water_um2_per_um3": {"400 to 700 nm": 15, "700 to 1350 nm": 3.6}, "mean_interband_ε2_from_800_to_2500_nm": 51}, "structure": {"cell": {"a": 6.563}, "sites": [["Hf", "4a", 0, 0, 0], ["Zr", "4b", 0.5, 0.5, 0.5], ["Mo", "4c", 0.25, 0.25, 0.25], ["Cu", "4d", 0.75, 0.75, 0.75]], "relaxed_in": "r²SCAN", "starting_structure": "a calculated one from the Alexandria database"}, "ground_state": {"method": "r²SCAN", "program": "dft", "energy_above_hull_meV_per_atom": 82, "magnetic_order": "none"}, "notes_on_the_results": {"notes": ["The mean ε₁ first rises through zero at 0.60 eV, but with an ε₂ of 74 that is too damped to count as a plasmon. The lowest zero that is sharp, or has little loss, is the plasmon at 13.32 eV.", "Up to 8 eV, the mean ε₂ of the transitions between bands has local peaks of 72 at 0.7 eV and 20 at 3.8 eV. It is already over 1 at 0.3 eV, the lowest energy that is looked at, so no onset is given. A clear window, in which it stays under 1 just above the plasmon, is looked for only where the plasmon lies under 5 eV.", "Between 0.5 and 5 eV, a small sphere of it in water absorbs with its most prominent peak at 2.68 eV, where its cross-section for each volume is 23 μm² per μm³ and ε is −0.71 + 12i. By 5 eV that cross-section has risen further, to 68. The sphere's plasmon needs ε₁ near −3.5 and a small ε₂."]}, "run_times": {"this_property": ["r²SCAN single point with independent-particle optics (4 atoms, 1,024 k-points, 74 bands, k·p interpolation between the k-points): 44 s on 4 vCPUs (AMD EPYC)."]}}